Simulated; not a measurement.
{"material": "amorphous SiO₂/largely crystalline HfO₂ with an oxide layer of Tm, at 10.9×10¹⁴ cations/cm²", "family": "thinner and thicker dipole layers between amorphous silica and largely crystalline hafnia", "design": {"dopant": "Tm", "codopant": null, "share": 50, "cations": 12}, "added_cations_1e14_per_cm2": {"Tm": 10.88}, "method": "Learned potentials made this structure. NEP89 quenched the two films, and PET-MAD relaxed them, and then, with every mass set to 25 u, melted the middle of the stack at 5000 K, held it at 3200 K for 4.5 ps, cooled it to 1400 K in 9 ps and then to 100 K, and relaxed it. r²SCAN in our DFT code at 500 eV (PAW, Γ point, dipole correction) then relaxed it for up to 12 steps, towards 0.12 eV/Å. Atoms tagged 0 stayed where the potentials put them, and those tagged 2 moved as one body. The undoped stacks' and crystalline oxides' values were calculated beforehand in our DFT code, with the same PAW files. A threshold shift is the vacuum step of a blank, which is the same stack with a layer of HfO₂, less this stack's. The learned potential is poor for open 4f shells, so it melted Lu in place of Tm, and only the DFT relaxation tells the two apart. There Tm is trivalent, with its 4f electrons held in the core, so their levels are left out of the gap. The blank's layer has as many cations as this one. What HSE06 adds to the blank is taken from a blank with eight. No cell was tested for whether bonds still join the silica to the hafnia.", "check_against_measurements": "At this dose the method failed its check. With La, Al and Y, mean shifts from the blank were 0.37 V off, where predicting no shift gives 0.29, though the three came out in the measured order. From the stack with no layer, which wasn't the check's zero, they were 0.20 V off. The measured values were interpolated or scaled from other doses, and the other elements and quantities are unchecked at this one. No measured shift was compared for Tm.", "limits": "There is no silicon channel, gate metal or fixed charge, and the layer was put at the interface by hand. The potentials have no explicit long-range electrostatics. PET-MAD's energies favour large dipoles more than r²SCAN's do, so it probably exaggerates differences between layers. The slab's free faces can set its gap. The melt's height is fixed by an assumed volume for each oxide, which the added thickness mostly repeats.", "note": "This is one small glass. Its step scatters from glass to glass by 0.6 to 1.2 V, depending on the layer, so only the mean of many is a prediction. A state's shares are as our DFT code divides it among the atoms, and another division would give other shares.", "caution": "Some of these results are doubtful; see the notes after them.", "zero_of_the_shifts": "The blank only adds HfO₂ to HfO₂, which should shift nothing, yet its vacuum step lies 0.41 ± 0.05 V from that of the stack with no layer, for an unknown cause. So the zero of these shifts is unsure by about that much, and those from the blank were mostly more negative than the measured ones. This layer's mean shift is negative from the blank and positive from the stack with no layer, so the calculation doesn't show which way it moves a threshold.", "threshold_shift_of_all_cells_V": {"mean": -0.392, "standard_error": 0.08, "cells": 128, "mean_from_the_stack_with_no_layer": 0.018}, "r2SCAN": {"vacuum_step_hafnia_less_silica_eV": -0.451, "slab_gap_eV": 3.687, "highest_filled_state_shares": {"Si": 0.01, "O": 0.92, "Hf": 0.01, "Tm": 0.07}, "lowest_empty_state_shares": {"Si": 0.0, "O": 0.47, "Hf": 0.53, "Tm": 0.0}, "threshold_shift_V": -1.371, "largest_force_left_eV_per_angstrom": 0.441, "dopants": {"Tm": {"effective_coordination_number": 5.15, "oxygen_bond_angstrom": 2.215, "share_of_its_oxygens_on_Si": 0.59, "share_of_its_oxygens_on_Hf": 0.41}}, "Si_O_Si_bridges": 37, "oxygens_on_one_Si": 23, "O_O_bonds": 0}, "structure_from_the_learned_potentials": {"cell_angstrom": [10.5, 10.5, 30.0], "elements": "Si Si Si O O O O O Si O O O O O O O O O Si O Si O O O Si O O O O O Si O Si O O Si Si O Si Si Si O O O Si O O O Si O O Si O Si Si O O O O O O O O Si O O O Si Si O Si Si Hf O O Hf Hf O Hf O O O O O O Hf O Hf O Hf Hf O O Hf Hf O O O O Hf O O Hf O O O O Hf Hf Hf O Hf O O O O O Hf O O O O O Hf O Hf Hf O Hf O O O Hf O Hf O O O O O Hf O O O Tm Tm Tm Tm O O Tm O Tm O Tm Tm O O O O O Tm Tm O O O O Tm O O O O O Tm", "tags": "101000110010010110110100101010110101100011110110011011010001100101011000122122212221121222221212122211121121112211112121112121221111222221211121111111111111111111111111111111", "positions_angstrom": [[4.993, 7.746, 11.36], [5.356, 6.507, 5.907], [5.79, 1.166, 9.074], [4.18, 5.397, 5.746], [1.628, 4.806, 5.674], [1.114, 8.47, 7.841], [5.243, 1.293, 10.638], [7.351, 3.438, 11.137], [8.049, 5.33, 6.118], [6.78, 2.412, 8.571], [9.204, 9.632, 13.942], [6.089, 2.103, 6.054], [2.906, 4.525, 7.97], [1.327, 0.796, 10.314], [0.042, 10.028, 6.042], [9.765, 3.615, 12.119], [5.766, 6.527, 12.103], [6.75, 5.894, 5.313], [2.724, 4.293, 9.522], [5.43, 9.204, 11.916], [1.043, 8.726, 6.248], [5.585, 7.826, 9.823], [2.514, 9.02, 5.689], [9.442, 9.755, 8.375], [0.571, 1.924, 9.463], [4.476, 9.098, 7.593], [3.427, 7.445, 11.253], [7.927, 3.803, 6.627], [9.806, 9.5, 10.692], [8.487, 1.21, 6.824], [8.866, 3.665, 10.745], [1.462, 3.261, 9.687], [0.017, 8.71, 8.998], [6.783, 7.782, 14.215], [3.513, 2.834, 6.033], [1.889, 0.826, 11.887], [9.437, 0.236, 15.149], [0.571, 7.324, 5.588], [4.574, 1.642, 6.406], [4.758, 7.742, 8.427], [7.243, 6.755, 13.087], [9.561, 2.239, 10.08], [6.612, 10.311, 9.03], [3.311, 0.08, 11.888], [0.358, 5.767, 6.027], [7.629, 0.029, 11.996], [1.219, 8.153, 10.172], [5.62, 6.753, 7.489], [9.351, 6.058, 8.553], [1.899, 5.592, 10.221], [9.132, 4.9, 9.692], [4.083, 9.208, 6.012], [3.959, 4.108, 10.5], [2.429, 7.126, 9.994], [9.804, 0.37, 7.246], [9.446, 7.474, 9.262], [4.896, 7.964, 5.287], [0.142, 5.61, 7.648], [4.504, 1.344, 8.011], [5.396, 0.829, 13.341], [0.82, 10.434, 12.694], [0.369, 1.413, 7.951], [4.37, 0.25, 5.588], [0.722, 6.117, 14.278], [9.456, 5.36, 5.292], [1.848, 4.85, 20.056], [3.315, 7.041, 8.593], [4.352, 10.225, 17.372], [4.898, 0.32, 11.901], [8.207, 6.273, 7.439], [3.06, 4.377, 6.346], [7.349, 2.369, 7.035], [7.037, 10.393, 17.795], [9.878, 5.416, 24.656], [6.381, 8.223, 24.712], [7.646, 8.642, 20.65], [1.132, 9.374, 24.281], [9.88, 0.166, 24.657], [8.129, 4.123, 24.285], [10.181, 5.286, 15.244], [1.13, 7.904, 22.89], [1.128, 5.38, 22.698], [2.879, 5.416, 24.652], [4.223, 3.637, 19.795], [8.095, 10.328, 19.515], [2.88, 1.54, 23.182], [7.075, 4.142, 19.708], [8.132, 9.373, 24.285], [6.377, 2.973, 24.713], [6.379, 1.537, 23.187], [1.129, 4.124, 24.28], [8.127, 2.652, 22.899], [5.779, 9.378, 20.563], [2.881, 6.79, 23.182], [5.45, 4.808, 20.701], [4.638, 0.129, 22.699], [6.303, 1.648, 21.066], [2.881, 8.226, 24.707], [4.635, 5.38, 22.7], [4.63, 4.124, 24.282], [6.762, 2.98, 15.677], [7.271, 1.837, 18.137], [1.308, 10.421, 20.531], [8.13, 7.903, 22.896], [3.206, 9.632, 20.223], [2.06, 5.447, 16.717], [8.129, 5.377, 22.702], [4.587, 0.702, 20.535], [1.112, 6.855, 20.146], [1.448, 1.543, 16.863], [4.632, 7.904, 22.894], [9.878, 1.538, 23.185], [2.758, 1.561, 21.058], [10.205, 1.498, 21.023], [9.751, 6.688, 21.041], [4.694, 0.866, 18.528], [8.129, 0.128, 22.702], [0.202, 4.6, 17.195], [6.379, 5.414, 24.659], [0.304, 0.15, 15.934], [4.729, 4.3, 17.056], [2.961, 2.134, 15.803], [1.128, 0.129, 22.698], [6.642, 3.676, 17.545], [9.883, 8.225, 24.708], [4.39, 7.914, 19.909], [4.634, 9.374, 24.283], [1.128, 2.653, 22.891], [1.077, 2.967, 20.015], [10.378, 2.799, 16.343], [0.01, 6.181, 18.486], [7.806, 7.687, 19.037], [6.381, 6.787, 23.186], [4.63, 2.654, 22.893], [9.879, 6.789, 23.184], [6.38, 0.164, 24.661], [2.881, 0.166, 24.651], [1.981, 5.093, 13.959], [2.878, 2.976, 24.706], [6.312, 6.85, 21.095], [3.238, 4.972, 18.466], [1.745, 3.367, 18.079], [9.88, 2.975, 24.71], [1.18, 1.108, 18.908], [10.338, 8.4, 12.511], [2.337, 7.842, 16.506], [5.604, 4.252, 11.938], [8.605, 3.744, 14.88], [2.982, 7.046, 21.115], [0.974, 7.611, 14.796], [4.862, 2.111, 14.994], [2.822, 10.002, 16.971], [3.738, 5.147, 15.233], [4.723, 3.844, 13.737], [9.438, 0.995, 12.194], [7.761, 9.16, 10.391], [0.2, 6.265, 12.724], [2.727, 7.147, 18.613], [9.033, 1.605, 14.278], [9.814, 3.624, 19.411], [1.889, 2.339, 12.385], [6.969, 9.809, 14.015], [8.645, 5.745, 19.437], [8.196, 7.574, 12.029], [0.522, 8.775, 19.986], [4.895, 6.008, 19.22], [5.181, 8.956, 18.02], [1.282, 4.325, 12.113], [3.902, 7.135, 15.498], [7.5, 5.214, 13.485], [8.341, 4.655, 17.19], [8.11, 10.332, 16.092], [5.441, 0.203, 16.204], [8.238, 2.024, 20.136]]}, "structure_after_r2SCAN": {"cell_angstrom": [10.5, 10.5, 30.0], "elements": "Si Si Si O O O O O Si O O O O O O O O O Si O Si O O O Si O O O O O Si O Si O O Si Si O Si Si Si O O O Si O O O Si O O Si O Si Si O O O O O O O O Si O O O Si Si O Si Si Hf O O Hf Hf O Hf O O O O O O Hf O Hf O Hf Hf O O Hf Hf O O O O Hf O O Hf O O O O Hf Hf Hf O Hf O O O O O Hf O O O O O Hf O Hf Hf O Hf O O O Hf O Hf O O O O O Hf O O O Tm Tm Tm Tm O O Tm O Tm O Tm Tm O O O O O Tm Tm O O O O Tm O O O O O Tm", "tags": "101000110010010110110100101010110101100011110110011011010001100101011000122122212221121222221212122211121121112211112121112121221111222221211121111111111111111111111111111111", "positions_angstrom": [[4.979, 7.821, 11.358], [5.356, 6.507, 5.907], [5.8, 1.154, 9.029], [4.18, 5.397, 5.746], [1.628, 4.806, 5.674], [1.114, 8.47, 7.841], [5.223, 1.302, 10.546], [7.43, 3.29, 11.118], [8.049, 5.33, 6.118], [6.78, 2.412, 8.571], [9.188, 9.72, 13.862], [6.089, 2.103, 6.054], [2.906, 4.525, 7.97], [1.406, 0.802, 10.275], [0.042, 10.028, 6.042], [9.792, 3.658, 12.135], [5.754, 6.608, 12.102], [6.75, 5.894, 5.313], [2.759, 4.302, 9.509], [5.439, 9.261, 11.917], [1.043, 8.726, 6.248], [5.575, 7.857, 9.821], [2.514, 9.02, 5.689], [9.442, 9.755, 8.375], [0.627, 1.925, 9.451], [4.476, 9.098, 7.593], [3.423, 7.488, 11.242], [7.927, 3.803, 6.627], [9.838, 9.548, 10.618], [8.487, 1.21, 6.824], [8.915, 3.67, 10.748], [1.496, 3.276, 9.684], [0.017, 8.71, 8.998], [6.863, 7.785, 14.194], [3.513, 2.834, 6.033], [1.929, 0.823, 11.865], [9.491, 0.337, 15.042], [0.571, 7.324, 5.588], [4.574, 1.642, 6.406], [4.758, 7.742, 8.427], [7.277, 6.831, 12.995], [9.638, 2.272, 10.075], [6.602, 10.299, 8.921], [3.356, 0.096, 11.876], [0.358, 5.767, 6.027], [7.62, 0.059, 11.896], [1.221, 8.153, 10.153], [5.62, 6.753, 7.489], [9.351, 6.058, 8.553], [1.93, 5.594, 10.191], [9.113, 4.907, 9.686], [4.083, 9.208, 6.012], [4.011, 4.136, 10.452], [2.43, 7.134, 9.994], [9.804, 0.37, 7.246], [9.453, 7.473, 9.249], [4.896, 7.964, 5.287], [0.142, 5.61, 7.648], [4.504, 1.344, 8.011], [5.501, 1.035, 13.17], [0.833, 10.451, 12.632], [0.369, 1.413, 7.951], [4.37, 0.25, 5.588], [0.86, 6.279, 13.975], [9.456, 5.36, 5.292], [2.192, 5.327, 19.706], [3.315, 7.041, 8.593], [4.553, 10.394, 16.921], [4.934, 0.381, 11.841], [8.207, 6.273, 7.439], [3.06, 4.377, 6.346], [7.349, 2.369, 7.035], [7.232, 10.684, 17.805], [10.184, 6.172, 24.16], [6.687, 8.979, 24.215], [8.224, 9.232, 20.228], [1.438, 10.13, 23.784], [10.186, 0.922, 24.161], [8.435, 4.88, 23.789], [10.362, 5.44, 14.942], [1.436, 8.66, 22.394], [1.434, 6.136, 22.202], [3.185, 6.173, 24.155], [4.664, 3.757, 19.185], [8.651, 10.966, 19.23], [3.186, 2.297, 22.685], [7.344, 4.79, 19.295], [8.438, 10.129, 23.788], [6.683, 3.73, 24.216], [6.685, 2.293, 22.691], [1.435, 4.88, 23.784], [8.433, 3.409, 22.402], [6.276, 10.199, 19.876], [3.187, 7.546, 22.686], [5.667, 4.907, 20.353], [4.944, 0.886, 22.203], [6.555, 2.537, 20.625], [3.187, 8.983, 24.211], [4.941, 6.137, 22.204], [4.936, 4.88, 23.786], [6.93, 3.249, 15.425], [7.416, 2.266, 17.901], [1.748, 10.893, 20.12], [8.436, 8.659, 22.4], [3.653, 10.28, 19.873], [2.272, 5.834, 16.316], [8.435, 6.133, 22.205], [4.904, 1.465, 19.915], [1.419, 7.362, 19.659], [1.586, 1.8, 16.535], [4.938, 8.661, 22.397], [10.184, 2.294, 22.688], [3.05, 2.223, 20.574], [10.486, 2.202, 20.618], [9.857, 7.579, 20.472], [5.048, 1.157, 17.906], [8.435, 0.884, 22.206], [0.422, 4.906, 16.905], [6.685, 6.17, 24.163], [0.42, 0.304, 15.747], [4.995, 4.919, 16.692], [3.096, 2.388, 15.524], [1.434, 0.886, 22.202], [6.822, 4.085, 17.203], [10.189, 8.982, 24.212], [4.841, 8.482, 19.631], [4.939, 10.13, 23.786], [1.434, 3.409, 22.394], [1.372, 3.466, 19.637], [10.547, 3.078, 16.084], [0.234, 6.669, 18.022], [8.068, 8.543, 18.412], [6.687, 7.544, 22.689], [4.936, 3.411, 22.396], [10.185, 7.545, 22.687], [6.686, 0.92, 24.164], [3.187, 0.923, 24.154], [2.198, 5.373, 13.673], [3.184, 3.732, 24.21], [6.716, 7.77, 20.587], [3.465, 5.45, 18.036], [2.049, 3.8, 17.717], [10.186, 3.732, 24.213], [1.448, 1.559, 18.566], [10.34, 8.448, 12.435], [2.278, 8.244, 16.147], [5.731, 4.326, 11.8], [8.821, 3.864, 14.572], [3.21, 7.77, 20.652], [0.96, 7.817, 14.411], [5.02, 2.333, 14.805], [2.973, 10.3, 16.711], [3.982, 5.683, 14.855], [4.809, 4.058, 13.571], [9.428, 0.998, 12.11], [7.769, 9.198, 10.32], [0.259, 6.298, 12.458], [2.904, 7.49, 18.167], [9.13, 1.695, 14.155], [10.134, 4.166, 18.887], [1.926, 2.335, 12.36], [6.928, 9.871, 14.036], [8.75, 6.47, 18.754], [8.191, 7.648, 11.928], [0.999, 9.301, 19.415], [5.013, 6.353, 19.205], [5.294, 9.158, 17.715], [1.355, 4.313, 12.038], [3.868, 7.715, 15.054], [7.574, 5.275, 13.251], [8.49, 5.1, 16.836], [8.202, 10.537, 16.024], [5.526, 0.203, 15.65], [8.572, 2.668, 19.696]]}, "notes_on_the_results": {"known_limit": "Where our DFT code holds a lanthanide's 4f shell in the core, it uses pslibrary's PAW files with an added f projector. That projector was set by agreement with VASP, so a repeat in VASP isn't wholly independent. "}, "run_times": ["melt and quench of 2 cells with the learned potential PET-MAD, 64 runs (174 atoms): 3,238 to 5,021 s each on 4 vCPUs (AMD EPYC).", "r²SCAN relaxation in our DFT code, 128 runs (174 atoms): 156 to 1,093 s each on 16 vCPUs (AMD EPYC, Intel Xeon).", "HSE06 single point in our DFT code, 4 runs (174 atoms): 609 to 1,750 s each on 16 vCPUs (AMD EPYC, Intel Xeon)."]}